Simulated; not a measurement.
{"formula": "BaCa3Mg8", "space_group": "R3m", "property": "plasma frequency and Fermi velocity", "method": {"name": "r²SCAN", "program": "The DFT code and BoltzTraP2 26.3.1", "known_error": "In our tests on 28 metals, its plasma frequencies missed the measured ones by 13% in the median and were mostly too high, most of all in the magnets Fe and FeSn, at 1.7 and 2.6 times the measured."}, "notes": ["BoltzTraP2 interpolated the bands from 512 irreducible k-points. The sums over the Fermi surface are at 300 K, without spin–orbit coupling. The plasma frequency is Drude's, unscreened. All electrons are taken to have one mean free path λ, which isn't calculated. Correlations that make electrons heavier are left out."], "structure": {"cell": {"a": 6.311, "c": 31.041}, "sites": [["Ba", "3a", 0, 0, 0], ["Ca", "3a", 0, 0, 0.1261], ["Ca", "3a", 0, 0, 0.4991], ["Ca", "3a", 0, 0, 0.6224], ["Mg", "3a", 0, 0, 0.3114], ["Mg", "3a", 0, 0, 0.8124], ["Mg", "9b", 0.1656, 0.8344, 0.3978], ["Mg", "9b", 0.1681, 0.8319, 0.8933]], "relaxed_in": "r²SCAN", "starting_structure": "a calculated one from the Alexandria database"}, "values": {"plasma_frequency_eV": 3.47, "rms_fermi_velocity_1e5_m_per_s": 4.22, "resistivity_times_mean_free_path_1e-16_ohm_m2": 19.4, "lowest_plasma_frequency_eV": 3.4, "highest_plasma_frequency_eV": 3.51, "resistivity_times_mean_free_path_along_best_axis_1e-16_ohm_m2": 18.9, "resistivity_times_mean_free_path_along_worst_axis_1e-16_ohm_m2": 20.4}, "ground_state": {"method": "r²SCAN", "program": "dft", "energy_above_hull_meV_per_atom": 16, "magnetic_order": "none"}, "notes_on_the_results": {"notes": ["The plasma frequency is 3.51 eV in the ab plane and 3.40 along c, with a root mean square of 3.47. On their own k-mesh, these sums have 0.77 states per eV and atom at the Fermi level.", "The resistivity times λ is 18.9 × 10⁻¹⁶ Ω m² in the ab plane and 20.4 along c, with a harmonic mean of 19.4."]}, "run_times": {"this_property": ["r²SCAN single point with band energies, 7 runs (12 atoms, 196 k-points): from 11 s (bands at 32 k-points) to 40 s (bands at 512 k-points) on 16 vCPUs (AMD EPYC), summing to 3.0 min.", "BoltzTraP2, band interpolation and Boltzmann transport, 4 runs (12 atoms, 9 bands): from 4 s (32 irreducible k-points) to 9 s (512 irreducible k-points) on 4 vCPUs (AMD EPYC), summing to 24 s.", "Together these used 49 vCPU-minutes."]}}